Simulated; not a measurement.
{"material": "Ti3SiC2", "structure_type": "312 MAX phase", "space_group": "P6_3/mmc (194)", "method": "Plane-wave PAW DFT, on a perfect, fully ordered crystal. r²SCAN, PBEsol and RPBE each relaxed it at 0 K within its space group, and searched its primitive cell for a lower electronic or magnetic state. Each keeps its own lattice. The main method is r²SCAN, whose lattice and moments any further method takes, with no such search. Spin–orbit coupling is left out unless it's named. The linearised Boltzmann equation was solved with harmonic phonons and their couplings from density-functional perturbation theory. It leaves out thermal expansion, anharmonicity, defects, and scattering by other electrons or by spins. A mean resistivity is that of the mean conductivity. A mean free path is the Fermi surface's ρλ over the resistivity, unless it's weighted by the current.", "lab_check": "This method missed its lab check. At room temperature the main method differed from the measured phonon-limited resistivities of 10 compounds by a factor of 1.6 on average (7 too low). Studies of one compound can differ by 70%. It differed from 16 less certain values, most of which include defects' resistance, by a factor of 1.9 on average (15 too low).", "conventional_cell_by_method": {"r²SCAN": {"a_A": 3.0669, "c_A": 17.6801}, "PBEsol": {"a_A": 3.0419, "c_A": 17.5829}, "RPBE": {"a_A": 3.0913, "c_A": 17.8422}}, "primitive_cell_in_r²SCAN": {"vectors_A": [[3.0669, 0.0, 0.0], [-1.5335, 2.656, 0.0], [0.0, 0.0, 17.6801]], "fractional_sites": [["Ti", 0.6667, 0.3333, 0.3649], ["Ti", 0.3333, 0.6667, 0.8649], ["Ti", 0.3333, 0.6667, 0.6351], ["Ti", 0.6667, 0.3333, 0.1351], ["Ti", 0.0, 0.0, 0.5], ["Ti", 0.0, 0.0, 0.0], ["Si", 0.0, 0.0, 0.75], ["Si", 0.0, 0.0, 0.25], ["C", 0.3333, 0.6667, 0.4275], ["C", 0.6667, 0.3333, 0.9275], ["C", 0.3333, 0.6667, 0.0725], ["C", 0.6667, 0.3333, 0.5725]]}, "by_method": {"r²SCAN": {"resistivity_uohm_cm": {"295 K": {"along a": 17.5, "along c": 23.1, "mean": 19.0}, "373 K": {"along a": 23.5, "along c": 31.1, "mean": 25.6}, "673 K": {"along a": 44.4, "along c": 60.0, "mean": 48.6}}, "at_295_K": {"mean_free_path_nm": {"along a": 8.81, "along c": 6.16}, "current_weighted_mean_free_path_nm": {"along a": 10.1, "along c": 7.02}}, "on_the_0_K_Fermi_surface": {"electron_phonon_coupling": 0.383, "transport_coupling": {"along a": 0.401, "along c": 0.422}, "log_mean_phonon_meV": 28.5, "squared_plasma_energy_eV2": {"along a": 19.0, "along c": 16.8}}}, "PBEsol": {"resistivity_uohm_cm": {"295 K": {"along a": 14.1, "along c": 19.0, "mean": 15.4}, "373 K": {"along a": 19.2, "along c": 26.0, "mean": 21.0}, "673 K": {"along a": 37.2, "along c": 51.6, "mean": 41.0}}, "at_295_K": {"mean_free_path_nm": {"along a": 11.0, "along c": 7.81}, "current_weighted_mean_free_path_nm": {"along a": 12.4, "along c": 8.84}}, "on_the_0_K_Fermi_surface": {"electron_phonon_coupling": 0.284, "transport_coupling": {"along a": 0.314, "along c": 0.328}, "log_mean_phonon_meV": 33.5, "squared_plasma_energy_eV2": {"along a": 18.2, "along c": 15.7}}}, "RPBE": {"resistivity_uohm_cm": {"295 K": {"along a": 17.3, "along c": 23.1, "mean": 18.9}, "373 K": {"along a": 23.3, "along c": 31.1, "mean": 25.4}, "673 K": {"along a": 44.1, "along c": 60.7, "mean": 48.5}}, "at_295_K": {"mean_free_path_nm": {"along a": 9.13, "along c": 6.59}, "current_weighted_mean_free_path_nm": {"along a": 10.3, "along c": 7.37}}, "on_the_0_K_Fermi_surface": {"electron_phonon_coupling": 0.32, "transport_coupling": {"along a": 0.358, "along c": 0.368}, "log_mean_phonon_meV": 29.8, "squared_plasma_energy_eV2": {"along a": 17.1, "along c": 14.7}}}}, "mean_resistivity_at_295_K": {"range_across_methods_as_percent_of_their_mean": 20.0, "over_copper's_in_the_same_functional": {"r²SCAN": 11.5, "PBEsol": 9.5, "RPBE": 10.1}}, "convergence_in_r²SCAN_at_295_K": {"meshes": {"electrons": [20, 20, 3], "phonons": [5, 5, 1], "scattering": [20, 20, 8]}, "compared_with": {"electrons": [35, 35, 6], "phonons": [7, 7, 2], "scattering": [28, 28, 12]}, "largest_change_of_the_resistivity_along_an_axis_percent": 0.3}, "run_times": ["r²SCAN relaxation of the crystal, with a search for lower electronic states, in the DFT code (12 atoms): 61 s on 32 vCPUs (AMD EPYC).", "PBEsol relaxation of the crystal, with a search for lower electronic states, in the DFT code (12 atoms): 42 s on 32 vCPUs (AMD EPYC).", "RPBE relaxation of the crystal, with a search for lower electronic states, in the DFT code (12 atoms): 42 s on 32 vCPUs (AMD EPYC).", "r²SCAN phonons and phonon-limited resistivity, in the DFT code, 3 runs (12 atoms): 1,041 to 9,459 s each on 32 vCPUs (AMD EPYC).", "PBEsol phonons and phonon-limited resistivity, in the DFT code, 2 runs (12 atoms): 892 to 996 s each on 32 vCPUs (AMD EPYC).", "RPBE phonons and phonon-limited resistivity, in the DFT code, 2 runs (12 atoms): 933 to 1,012 s each on 32 vCPUs (AMD EPYC)."]}